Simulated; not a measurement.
{"formula": "LiTl", "space_group": "Cmce", "property": "orbital make-up of the electronic states", "method": {"name": "r²SCAN, with Löwdin's projections of the states", "program": "our DFT code", "known_error": "In our tests on 61 crystals, our DFT code and VASP agreed within 0.05 eV on a centre and 1 point on a share nine times in ten, but another choice of orbitals often changes a share by 10 to 60% of itself, and typically moves a centre by 0.1 eV, or by 0.3 for an early metal's d and 0.7 for a metal's p."}, "notes": ["Our DFT code projects the states on free atoms' orbitals, made orthogonal by Löwdin's method, and our own script averages over energy, so counts and shares are approximate.", "A shell's centre is the mean energy of the middle 80% of its filled states, over all its element's atoms, and its marks are the means around their 10% and 90% points. Its count includes its share of the bonds, so a formally empty shell has one too.", "Energies are from the Fermi level, and states are counted down to −17 eV. A shell may have gaps between its marks, so its centre is a mean and needn't be a level. Weight in a distant band can pull a mark far out, and the centre too.", "Densities of states are of both spins, and are converged to about 5%, except beside narrow peaks and in dips. Those at the Fermi level are averaged over about 0.1 eV, so beside a steep edge they take in its tail.", "The rest of the states lies in shells that aren't named, such as most elements' outer s, or in no orbital, as between the atoms. Most metals' empty p shells aren't projected on, so their neighbours' counts and shares take in part of that weight.", "These states are calculated without spin–orbit coupling, which would split Tl 6p."], "caution": "The crystal's structure or ground state is in some doubt; see the notes after the results.", "structure": {"cell": {"a": 11.557, "b": 11.978, "c": 7.723}, "sites": [["Li", "8d", 0.1536, 0, 0], ["Li", "8e", 0.25, 0.1755, 0.25], ["Li", "8f", 0, 0.1945, 0.9084], ["Tl", "8f", 0, 0.0907, 0.2428], ["Tl", "16g", 0.1417, 0.1228, 0.6013]], "relaxed_in": "r²SCAN", "starting_structure": "a calculated one from the Materials Project"}, "values": {"filled_shells": {"Tl 6s": {"electrons_per_atom": 1.5, "centre_eV": -6.27, "lower_mark_eV": -8.8, "upper_mark_eV": -2.9}, "Tl 6p": {"electrons_per_atom": 2.1, "centre_eV": -2.2, "lower_mark_eV": -7.1, "upper_mark_eV": -0.4}}, "states_at_the_fermi_level_per_eV_per_atom": 0.33, "mean_states_per_eV_per_atom_in_ranges_from_the_fermi_level": {"−1.5 to 0 eV": 0.38, "−0.3 to 0 eV": 0.35, "0 to 0.3 eV": 0.36, "0 to 1.5 eV": 0.32}, "shares_at_the_fermi_level_percent": {"Tl 6p": 78, "Tl 6s": 11, "the rest": 11}, "states_at_the_fermi_level_per_eV_per_atom_of_its_element": {"Tl 6s": 0.075, "Tl 6p": 0.52}}, "ground_state": {"method": "r²SCAN", "program": "our DFT code", "energy_above_hull_meV_per_atom": 86, "magnetic_order": "none"}, "notes_on_the_results": {"notes": ["Within 1.5 eV of the Fermi level the density of states, per eV and atom and averaged over about 0.1 eV, is highest (0.43) at −1.45 eV. Within 1.5 eV of the Fermi level it is lowest (0.25) at +0.50 eV.", "The remaining notes are on the crystal's structure and ground state.", "The crystal's relaxation moved far from the starting structure.", "The crystal lies 86 meV per atom above another structure of this formula, a measured one (COD 1537705) in space group Pm-3m."]}, "run_times": {"this_property": ["Our DFT code, r²SCAN single point with density of states (24 atoms, 5×5×5 k-mesh, 576-point k-mesh for the density of states): 43 s on 16 vCPUs (AMD EPYC)."]}}